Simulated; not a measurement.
{"material": "amorphous SiO₂/largely crystalline HfO₂ with an oxide layer of 50% Dy and 50% Pr", "family": "dipole layers between amorphous silica and largely crystalline hafnia", "design": {"dopant": "Pr", "codopant": "Dy", "share": 50}, "added_cations_1e14_per_cm2": {"Dy": 3.63, "Pr": 3.63}, "method": "Learned potentials made this structure. NEP89 quenched the two films, and PET-MAD relaxed them, and then, with every mass set to 25 u, melted the middle of the stack at 5000 K, held it at 3200 K for 4.5 ps, cooled it to 1400 K in 9 ps and then to 100 K, and relaxed it. r²SCAN in our DFT code at 500 eV (PAW, Γ point, dipole correction) then relaxed it for up to 12 steps, towards 0.12 eV/Å. Atoms tagged 0 stayed where the potentials put them, and those tagged 2 moved as one body. The undoped stacks' and crystalline oxides' values were calculated beforehand in our DFT code, with the same PAW files. A threshold shift is the vacuum step of a blank, which is the same stack with a layer of HfO₂, less this stack's. The learned potential is poor for open 4f shells, so it melted Y in place of Dy, and only the DFT relaxation tells the two apart. There Dy is trivalent, with its 4f electrons held in the core, so their levels are left out of the gap. The learned potential is poor for open 4f shells, so it melted La in place of Pr, and only the DFT relaxation tells the two apart. There Pr is trivalent, with its 4f electrons held in the core, so their levels are left out of the gap.", "check_against_measurements": "This method missed its check: for six elements, differences between mean shifts were 0.32 V off, where 0.25 was allowed and predicting no change gives 0.44. That supports a large change's direction, and not its size. The other quantities are unchecked. Measured with Dy alone, in other stacks: about −0.25 V from a 1 nm cap, of which an unknown share reached the interface (Van Elshocht et al., Journal of Vacuum Science and Technology B 27, 209, 2009). No measured shift was compared for Pr.", "limits": "There is no silicon channel, gate metal or fixed charge, and the layer was put at the interface by hand. The potentials have no explicit long-range electrostatics. PET-MAD's energies favour large dipoles more than r²SCAN's do, so it probably exaggerates differences between layers. The slab's free faces can set its gap. The melt's height is fixed by an assumed volume for each oxide, which the added thickness mostly repeats.", "note": "This is one small glass. Its step scatters from glass to glass by 0.6 to 1.2 V, depending on the layer, so only the mean of many is a prediction. A state's shares are as our DFT code divides it among the atoms, and another division would give other shares.", "caution": "Some of these results are doubtful; see the notes after them.", "zero_of_the_shifts": "The blank only adds HfO₂ to HfO₂, which should shift nothing, yet its vacuum step lies 0.26 ± 0.05 V from that of the stack with no layer, for an unknown cause. So the zero of these shifts is unsure by about that much, and those from the blank were mostly more negative than the measured ones.", "threshold_shift_of_all_cells_V": {"mean": -0.549, "standard_error": 0.068, "cells": 128, "mean_from_the_stack_with_no_layer": -0.284}, "r2SCAN": {"vacuum_step_hafnia_less_silica_eV": -0.388, "slab_gap_eV": 4.145, "highest_filled_state_shares": {"Si": 0.0, "O": 0.96, "Hf": 0.04, "Dy": 0.0, "Pr": 0.0}, "lowest_empty_state_shares": {"Si": 0.03, "O": 0.53, "Hf": 0.3, "Dy": 0.02, "Pr": 0.12}, "threshold_shift_V": -1.005, "largest_force_left_eV_per_angstrom": 0.108, "dopants": {"Dy": {"effective_coordination_number": 5.51, "oxygen_bond_angstrom": 2.277, "share_of_its_oxygens_on_Si": 0.55, "share_of_its_oxygens_on_Hf": 0.5}, "Pr": {"effective_coordination_number": 5.79, "oxygen_bond_angstrom": 2.436, "share_of_its_oxygens_on_Si": 0.36, "share_of_its_oxygens_on_Hf": 0.73}}, "Si_O_Si_bridges": 41, "oxygens_on_one_Si": 14, "O_O_bonds": 0}, "structure_from_the_learned_potentials": {"cell_angstrom": [10.5, 10.5, 29.0], "elements": "Si O O O O O O O O O Si Si O Si O O O O O Si O O Si Si Si O O Si O O O O O Si Si Si Si O O O Si O Si O O Si O Si O O O O O O O Si Si O O Si O Si Si O O Si O O O O O Si Hf Hf O Hf Hf O O O Hf O Hf O O O O O O O O O O O Hf Hf O O O O O O O O O O O Hf O O O Hf O Hf Hf O Hf O O Hf O Hf Hf O O Hf O O Hf O O Hf Hf O Hf O O O Hf O Hf O O Hf O Dy O O Pr Dy Pr Pr Dy O O O O O O O O O Pr Dy", "tags": "01001000000011111010000110011010001111010101011010101011001001100001111011121212221222222221112211222112122112121211121212221112211121211112122111111111111111111111", "positions_angstrom": [[1.001, 0.464, 6.217], [0.858, 9.346, 10.063], [0.733, 9.462, 5.591], [10.414, 1.648, 5.876], [0.892, 7.474, 12.225], [9.079, 9.995, 8.554], [3.467, 5.588, 7.43], [7.79, 6.24, 5.229], [2.524, 7.428, 5.604], [0.857, 7.606, 7.542], [3.625, 1.691, 6.681], [9.263, 5.832, 5.812], [4.822, 1.899, 10.17], [6.393, 9.105, 13.387], [8.656, 4.266, 14.648], [9.457, 5.874, 11.924], [5.549, 8.243, 12.236], [1.061, 4.887, 7.779], [8.424, 1.32, 12.3], [0.24, 6.236, 8.172], [2.949, 3.075, 7.168], [9.174, 3.035, 7.909], [0.988, 7.881, 5.94], [8.633, 4.601, 11.352], [2.734, 4.527, 12.912], [4.939, 6.402, 5.281], [7.831, 2.153, 5.851], [9.146, 1.91, 10.995], [1.553, 4.933, 11.794], [4.55, 7.909, 7.361], [10.232, 1.108, 10.176], [6.599, 3.22, 7.909], [0.977, 0.293, 7.823], [2.572, 4.368, 8.042], [6.045, 5.877, 15.899], [0.091, 10.367, 9.134], [0.573, 6.158, 11.391], [7.264, 9.118, 10.418], [10.41, 6.859, 5.219], [4.679, 9.75, 10.172], [3.802, 6.824, 6.396], [7.784, 2.231, 10.073], [9.294, 2.764, 6.285], [8.05, 4.73, 9.814], [5.089, 1.95, 6.013], [5.739, 8.564, 10.677], [3.307, 5.834, 13.599], [7.906, 3.385, 8.886], [6.263, 5.486, 14.304], [3.947, 0.714, 7.914], [5.997, 8.736, 14.911], [9.305, 6.053, 7.436], [9.714, 3.392, 11.333], [6.349, 5.993, 7.391], [3.813, 3.533, 11.994], [7.211, 4.215, 14.008], [7.565, 9.588, 8.885], [6.233, 4.165, 5.454], [0.318, 6.294, 9.787], [6.339, 5.727, 5.784], [6.504, 0.295, 8.659], [4.962, 0.543, 9.17], [3.324, 2.678, 10.655], [2.498, 0.951, 5.769], [7.126, 8.416, 7.866], [6.422, 2.822, 6.322], [9.533, 4.225, 5.56], [2.168, 3.635, 14.153], [5.58, 7.277, 9.696], [7.359, 6.787, 16.283], [7.358, 4.184, 12.32], [5.906, 7.376, 8.096], [1.807, 3.774, 18.978], [8.608, 6.579, 19.695], [3.842, 10.204, 19.674], [8.789, 7.118, 23.352], [5.341, 8.575, 19.586], [1.786, 8.372, 21.768], [4.766, 1.148, 16.774], [1.789, 0.398, 21.962], [3.538, 9.784, 22.251], [5.288, 8.372, 21.77], [7.545, 8.787, 16.605], [0.042, 5.968, 23.775], [3.538, 3.161, 23.722], [8.789, 5.646, 21.966], [0.038, 8.408, 23.724], [5.287, 3.122, 21.766], [7.034, 3.16, 23.722], [7.038, 8.41, 23.727], [3.54, 0.721, 23.776], [0.193, 9.658, 13.561], [2.307, 1.818, 19.397], [9.406, 9.037, 15.683], [3.539, 4.533, 22.251], [0.038, 9.783, 22.254], [1.884, 8.49, 18.552], [5.815, 9.037, 17.688], [0.039, 3.16, 23.72], [7.038, 0.721, 23.781], [1.789, 3.123, 21.766], [6.872, 9.857, 20.216], [3.964, 7.144, 19.706], [3.539, 5.97, 23.778], [3.384, 4.406, 20.116], [8.788, 8.372, 21.77], [5.29, 0.397, 21.962], [0.916, 9.84, 15.545], [3.323, 3.246, 17.564], [5.287, 5.647, 21.963], [9.011, 5.388, 18.198], [7.038, 9.783, 22.256], [2.562, 0.218, 14.653], [1.79, 7.118, 23.35], [8.698, 3.357, 19.267], [0.125, 9.943, 20.175], [4.24, 1.736, 18.568], [8.788, 0.396, 21.967], [7.449, 0.452, 16.145], [5.289, 1.868, 23.35], [4.668, 6.543, 16.416], [8.788, 1.868, 23.351], [5.288, 7.118, 23.352], [7.037, 5.971, 23.776], [8.815, 1.394, 19.106], [6.622, 2.301, 16.628], [8.39, 3.096, 17.214], [0.039, 0.721, 23.777], [1.79, 1.87, 23.349], [10.46, 6.889, 20.202], [6.032, 2.571, 18.618], [1.818, 10.354, 19.179], [7.037, 4.534, 22.251], [10.486, 3.955, 19.938], [0.04, 4.534, 22.25], [6.545, 2.748, 14.338], [7.379, 4.651, 20.102], [1.806, 0.277, 17.23], [8.73, 10.087, 19.624], [1.791, 5.648, 21.959], [9.595, 4.705, 16.394], [3.534, 8.411, 23.721], [8.788, 3.122, 21.767], [1.896, 6.998, 19.75], [2.081, 8.201, 15.582], [1.981, 2.208, 15.746], [10.493, 6.162, 15.362], [2.908, 3.822, 9.546], [4.074, 9.367, 16.049], [9.762, 7.622, 13.813], [2.385, 5.9, 15.768], [5.224, 5.165, 18.957], [8.818, 0.449, 14.344], [6.643, 7.06, 19.576], [1.923, 5.694, 18.278], [6.099, 4.403, 16.629], [0.729, 3.719, 16.956], [2.407, 1.454, 11.039], [8.599, 8.515, 18.385], [5.971, 0.147, 13.076], [7.988, 8.893, 13.314], [0.04, 1.221, 15.329], [1.881, 9.831, 12.015], [6.224, 1.989, 12.175]]}, "structure_after_r2SCAN": {"cell_angstrom": [10.5, 10.5, 29.0], "elements": "Si O O O O O O O O O Si Si O Si O O O O O Si O O Si Si Si O O Si O O O O O Si Si Si Si O O O Si O Si O O Si O Si O O O O O O O Si Si O O Si O Si Si O O Si O O O O O Si Hf Hf O Hf Hf O O O Hf O Hf O O O O O O O O O O O Hf Hf O O O O O O O O O O O Hf O O O Hf O Hf Hf O Hf O O Hf O Hf Hf O O Hf O O Hf O O Hf Hf O Hf O O O Hf O Hf O O Hf O Dy O O Pr Dy Pr Pr Dy O O O O O O O O O Pr Dy", "tags": "01001000000011111010000110011010001111010101011010101011001001100001111011121212221222222221112211222112122112121211121212221112211121211112122111111111111111111111", "positions_angstrom": [[1.001, 0.464, 6.217], [0.842, 9.411, 10.097], [0.733, 9.462, 5.591], [10.414, 1.648, 5.876], [0.938, 7.539, 12.198], [9.079, 9.995, 8.554], [3.467, 5.588, 7.43], [7.79, 6.24, 5.229], [2.524, 7.428, 5.604], [0.857, 7.606, 7.542], [3.625, 1.691, 6.681], [9.263, 5.832, 5.812], [4.822, 1.906, 10.122], [6.376, 9.27, 13.262], [8.658, 4.477, 14.415], [9.483, 5.966, 11.857], [5.549, 8.281, 12.209], [1.061, 4.887, 7.779], [8.446, 1.451, 12.266], [0.24, 6.236, 8.172], [2.949, 3.075, 7.168], [9.174, 3.035, 7.909], [0.988, 7.881, 5.94], [8.661, 4.706, 11.256], [2.838, 4.653, 12.767], [4.939, 6.402, 5.281], [7.831, 2.153, 5.851], [9.172, 1.994, 10.957], [1.608, 5.009, 11.694], [4.55, 7.909, 7.361], [10.219, 1.204, 10.088], [6.599, 3.22, 7.909], [0.977, 0.293, 7.823], [2.572, 4.368, 8.042], [6.047, 6.106, 15.684], [0.085, 10.4, 9.141], [0.608, 6.232, 11.359], [7.253, 9.101, 10.402], [10.41, 6.859, 5.219], [4.654, 9.727, 10.122], [3.802, 6.824, 6.396], [7.769, 2.268, 10.072], [9.294, 2.764, 6.285], [8.081, 4.78, 9.719], [5.089, 1.95, 6.013], [5.722, 8.558, 10.647], [3.452, 5.971, 13.371], [7.906, 3.385, 8.886], [6.261, 5.712, 14.092], [3.947, 0.714, 7.914], [5.928, 8.979, 14.775], [9.305, 6.053, 7.436], [9.731, 3.487, 11.247], [6.349, 5.993, 7.391], [3.883, 3.581, 11.908], [7.191, 4.425, 13.83], [7.565, 9.588, 8.885], [6.233, 4.165, 5.454], [0.327, 6.355, 9.765], [6.339, 5.727, 5.784], [6.504, 0.295, 8.659], [4.962, 0.535, 9.16], [3.345, 2.686, 10.62], [2.498, 0.951, 5.769], [7.126, 8.416, 7.866], [6.422, 2.822, 6.322], [9.533, 4.225, 5.56], [2.262, 3.824, 14.039], [5.569, 7.254, 9.689], [7.354, 7.034, 16.021], [7.341, 4.327, 12.16], [5.906, 7.376, 8.096], [1.777, 3.973, 18.704], [8.602, 6.841, 19.334], [3.813, 10.407, 19.463], [8.75, 7.421, 23.027], [5.339, 8.781, 19.329], [1.747, 8.675, 21.442], [4.736, 1.356, 16.466], [1.75, 0.7, 21.637], [3.499, 10.087, 21.926], [5.249, 8.675, 21.444], [7.512, 9.018, 16.362], [0.002, 6.271, 23.45], [3.499, 3.464, 23.397], [8.75, 5.948, 21.641], [-0.001, 8.711, 23.399], [5.248, 3.424, 21.441], [6.995, 3.463, 23.396], [6.999, 8.713, 23.402], [3.501, 1.024, 23.451], [0.19, 9.781, 13.45], [2.289, 2.037, 19.071], [9.466, 9.204, 15.572], [3.5, 4.836, 21.926], [-0.001, 10.086, 21.929], [1.792, 8.714, 18.26], [5.823, 9.317, 17.458], [0.0, 3.463, 23.395], [6.998, 1.024, 23.455], [1.75, 3.426, 21.441], [6.825, 10.147, 19.903], [3.923, 7.403, 19.321], [3.5, 6.273, 23.453], [3.298, 4.746, 19.816], [8.748, 8.675, 21.444], [5.251, 0.7, 21.637], [0.95, 9.938, 15.432], [3.391, 3.502, 17.323], [5.248, 5.95, 21.638], [9.018, 5.578, 17.888], [6.999, 10.086, 21.931], [2.593, 0.293, 14.387], [1.751, 7.42, 23.024], [8.659, 3.596, 19.005], [0.083, 10.227, 19.863], [4.237, 1.926, 18.268], [8.748, 0.699, 21.642], [7.477, 0.653, 15.91], [5.25, 2.171, 23.024], [4.667, 6.764, 16.226], [8.749, 2.171, 23.026], [5.249, 7.421, 23.027], [6.998, 6.274, 23.451], [8.782, 1.633, 18.804], [6.623, 2.495, 16.37], [8.388, 3.282, 16.928], [0.0, 1.024, 23.451], [1.75, 2.173, 23.024], [10.435, 7.134, 19.9], [6.017, 2.754, 18.348], [1.829, 10.552, 18.966], [6.998, 4.837, 21.926], [10.456, 4.199, 19.638], [0.0, 4.836, 21.925], [6.501, 2.972, 14.186], [7.324, 4.894, 19.779], [2.02, 0.42, 16.988], [8.687, 10.339, 19.342], [1.752, 5.951, 21.634], [9.664, 4.812, 16.152], [3.495, 8.714, 23.396], [8.748, 3.425, 21.442], [1.87, 7.175, 19.425], [2.088, 8.296, 15.32], [2.12, 2.296, 15.543], [10.552, 6.277, 15.145], [2.915, 3.833, 9.531], [4.02, 9.476, 15.925], [9.764, 7.752, 13.711], [2.414, 5.996, 15.535], [5.196, 5.389, 18.666], [8.938, 0.592, 14.219], [6.614, 7.279, 19.283], [1.858, 5.902, 17.939], [6.112, 4.646, 16.429], [0.793, 3.82, 16.71], [2.418, 1.485, 11.029], [8.568, 8.717, 18.148], [5.93, 0.263, 12.817], [7.972, 9.053, 13.28], [0.16, 1.354, 15.203], [1.984, 9.868, 12.038], [6.223, 2.148, 12.062]]}, "notes_on_the_results": {"known_limit": "Where our DFT code holds a lanthanide's 4f shell in the core, it uses pslibrary's PAW files with an added f projector. That projector was set by agreement with VASP, so a repeat in VASP isn't wholly independent. "}, "run_times": ["melt and quench of 2 cells with the learned potential PET-MAD, 64 runs (164 atoms): 3,172 to 6,674 s each on 4 vCPUs (AMD EPYC, Intel Xeon).", "r²SCAN relaxation in our DFT code, 128 runs (164 atoms): 151 to 1,107 s each on 16 vCPUs (AMD EPYC, Intel Xeon).", "HSE06 single point in our DFT code, 4 runs (164 atoms): 592 to 872 s each on 16 vCPUs (AMD EPYC, Intel Xeon)."]}